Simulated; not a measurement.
{"formula": "Ti3IrO", "space_group": "I4/mcm", "property": "Raman spectrum", "method": {"name": "harmonic modes at Γ, from force constants by displacements in r²SCAN", "program": "The DFT code, with our own scripts for the modes and their symmetries", "known_error": "In our tests on 8 metals, half of 23 measured Raman lines were met within 2.1%, but three were 13 to 15% off."}, "notes": ["The lines' areas aren't calculated.", "The magnetic order has less symmetry than the atoms, and the modes are averaged over its domains, so any splitting that it causes is left out.", "Scattering by magnons is left out.", "The k-points can move a metal's low modes far: in our tests a denser mesh raised one by half in one metal, and made a large imaginary one real in another.", "The values leave out spin–orbit coupling."], "caution": "Some of these results are doubtful; see the notes after them.", "values": {"lines_allowed_by_symmetry": 7, "strongest_line_cm-1": null, "strongest_line_percent_of_area": null, "strongest_line_efficiency_1e-9_per_cm_per_sr": null, "total_efficiency_1e-9_per_cm_per_sr": null, "lines": [{"frequency_cm-1": 6, "symmetry": "Eg", "kinetic_energy_and_motion": "Ti 100%"}, {"frequency_cm-1": 91, "symmetry": "Eg", "kinetic_energy_and_motion": "Ir 100%"}, {"frequency_cm-1": 124, "symmetry": "B2g", "kinetic_energy_and_motion": "Ir 100%"}, {"frequency_cm-1": 197, "symmetry": "A1g", "kinetic_energy_and_motion": "Ti 100%"}, {"frequency_cm-1": 235, "symmetry": "Eg", "kinetic_energy_and_motion": "Ti 100%"}, {"frequency_cm-1": 244, "symmetry": "B1g", "kinetic_energy_and_motion": "Ti 100%"}, {"frequency_cm-1": 319, "symmetry": "B2g", "kinetic_energy_and_motion": "Ti 100%"}], "optical_modes_by_where_symmetry_allows_them": {"Raman": "A1g + B1g + 2B2g + 3Eg", "infrared": "3A2u + 5Eu", "neither Raman nor infrared": "A1u + 2A2g + B1u"}}, "structure": {"cell": {"a": 5.68, "c": 8.329}, "sites": [["Ti", "4a", 0, 0, 0.25], ["Ti", "8h", 0.1969, 0.6969, 0], ["Ir", "4b", 0, 0.5, 0.25], ["O", "4c", 0, 0, 0]], "relaxed_in": "r²SCAN", "starting_structure": "a calculated one from the Open Quantum Materials Database"}, "ground_state": {"method": "r²SCAN", "program": "dft", "energy_above_hull_meV_per_atom": 6, "magnetic_order": "antiferromagnetic", "kind_of_order_is_decided_in_this_method": false}, "notes_on_the_results": {"notes": ["In frozen waves, with the same functional and other k-points, the mode nearest to the one at 6 cm⁻¹ lies at 26i, so that frequency is doubtful.", "In r²SCAN the crystal has no gap, so any laser would be in resonance.", "The lowest frequency is too near zero to tell whether the crystal would distort, since for such a vibration a real one under 20 cm⁻¹ can't be told from an imaginary one.", "Its harmonic spectrum, by frozen waves, has a mode of 29i cm⁻¹ at Γ, so the crystal may distort at 0 K, and all of this is for the undistorted structure. r²SCAN can invent an imaginary mode in a magnetic metal: in our test it gave a stable ferromagnet (hcp Co) a large one, in two programs.", "The remaining notes are on the crystal's structure and ground state.", "Another structure of this formula, one from OQMD in space group Cmcm, lies 6 meV per atom below the crystal.", "The magnetic order is undecided, since the lowest states are too close to rank with confidence. Only some starts reach its moments, and DFT often gives such a metal moments that the real one lacks, so this one's may not be real."]}, "run_times": {"this_property": ["r²SCAN finite-difference Γ-point phonons with their ground state (20 atoms, 360 k-points, spin-polarised): 69 min on 16 vCPUs (Intel Xeon)."]}}